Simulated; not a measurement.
{"formula": "Ba2Mn3O8", "space_group": "C2/m", "property": "magnetic ground state among collinear orders", "method": {"name": "r²SCAN+U (U = 1.7 eV on Mn)", "program": "dft", "known_error": "On oxides and halides with a U in our tests, it told rightly whether a magnet has a net moment or is an antiferromagnet in 158 of 184, missed measured ordered moments by 0.3 μB on average, and gave an order to 10 of 11 that really have none. Its competing phases and elements may have used any of our builds. Put on one zero, their energies agreed within 0.13 meV per atom in nine of ten, but about one magnetic run in fifty ended in another state."}, "notes": ["The moments are spins alone, and a site's is that within a sphere whose radius is about 0.4 of its atom's shortest bond.", "A label such as Mn1 counts that element's sites, in the structure's order.", "In our tests on oxides, the gap in r²SCAN with a U missed measured ones by 0.5 eV on average, and was about as often too wide as too narrow."], "caution": "Some of these results are doubtful; see the notes after them.", "values": {"magnetic_order": "antiferromagnetic", "kind_of_order_is_decided_in_this_method": true, "net_moment_μB_per_formula_unit": 0.0, "site_moments_μB": {"Mn1": [2.63, -2.63], "Mn2": [2.59, -2.59]}, "list_of_orders": [{"order": "the ground state's order (spins opposed in all of the Mn2–Mn2 pairs at 2.90 Å, all of the Mn1–Mn2 pairs at 2.96 Å and half at 6.06 Å)", "energy_meV_per_magnetic_atom": -5.4}, {"order": "spins opposed in none of the Mn2–Mn2 pairs at 2.90 Å, all of the Mn1–Mn2 pairs at 2.96 Å and none at 6.06 Å", "energy_meV_per_magnetic_atom": -3.1}, {"order": "spins opposed in none of the Mn2–Mn2 pairs at 2.90 Å, all of the Mn1–Mn2 pairs at 2.96 Å and all at 6.06 Å", "energy_meV_per_magnetic_atom": -2.8}, {"order": "parallel spins", "energy_meV_per_magnetic_atom": 0}]}, "structure": {"cell": {"a": 12.354, "b": 5.956, "c": 5.084, "beta": 109.05}, "sites": [["Ba", "4i", 0.2795, 0, 0.8229], ["Mn", "2a", 0, 0, 0], ["Mn", "4h", 0, 0.2563, 0.5], ["O", "4i", 0.0861, 0, 0.394], ["O", "4i", 0.4056, 0, 0.5196], ["O", "8j", 0.0851, 0.2185, 0.8796]], "relaxed_in": "r²SCAN+U (U = 1.7 eV on Mn)", "starting_structure": "a calculated one from the Open Quantum Materials Database"}, "ground_state": {"method": "r²SCAN+U", "program": "dft", "energy_above_hull_meV_per_atom": 70}, "notes_on_the_results": {"notes": ["By their coarse meshes of k-points, the list's energies can be several meV off.", "Spins are opposed in all of the Mn2–Mn2 pairs at 2.90 Å and in all of the Mn1–Mn2 pairs at 2.97 Å. The spins form alternating (110) layers, 1.4 to 2.6 Å apart.", "This is the lowest state found from 14 collinear starts. The list's distances and energies, per Mn, are from rougher runs with fewer k-points, on the structure relaxed from parallel spins. With the two compared states relaxed and with the full k-points, this state lies 6.6 meV per Mn below parallel spins. The list leaves out further states, from −1.7 up."]}}